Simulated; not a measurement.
{"material": "amorphous SiO₂/largely crystalline HfO₂ with an oxide layer of 50% Gd and 50% La, at 10.9×10¹⁴ cations/cm²", "family": "thinner and thicker dipole layers between amorphous silica and largely crystalline hafnia", "design": {"dopant": "Gd", "codopant": "La", "share": 50, "cations": 12}, "added_cations_1e14_per_cm2": {"Gd": 5.44, "La": 5.44}, "method": "Learned potentials made this structure. NEP89 quenched the two films, and PET-MAD relaxed them, and then, with every mass set to 25 u, melted the middle of the stack at 5000 K, held it at 3200 K for 4.5 ps, cooled it to 1400 K in 9 ps and then to 100 K, and relaxed it. r²SCAN in VASP at 420 eV (PAW, Γ point, dipole correction) then relaxed it for up to 12 steps, towards 0.12 eV/Å. Atoms tagged 0 stayed where the potentials put them, and those tagged 2 moved as one body. A threshold shift is the vacuum step of a blank, which is the same stack with a layer of HfO₂, less this stack's. The learned potential is poor for open 4f shells, so it melted Y in place of Gd, and only the DFT relaxation tells the two apart. There Gd is trivalent, with its 4f electrons held in the core, so their levels are left out of the gap. Our DFT code has no PAW file of Eu, Gd or Yb with 4f in the core, so VASP calculated these cells. The undoped ones are our DFT code's. The blank's layer has as many cations as this one. What HSE06 adds to the blank is taken from a blank with eight. No cell was tested for whether bonds still join the silica to the hafnia.", "check_against_measurements": "At this dose the method failed its check. With La, Al and Y, mean shifts from the blank were 0.37 V off, where predicting no shift gives 0.29, though the three came out in the measured order. From the stack with no layer, which wasn't the check's zero, they were 0.20 V off. The measured values were interpolated or scaled from other doses, and the other elements and quantities are unchecked at this one. Measured with Gd alone, in other stacks: about −0.35 V from a cap of unknown dose, though +0.11 V without the gate's silicon overlayer (Caraveo-Frescas et al., Applied Physics Letters, 2012). Measured with La alone, in other stacks: −55 mV for each 10¹⁴/cm² (Suarez-Segovia et al., IEEE Electron Device Letters), and −0.35 V from a cap of unknown dose (Sato et al., VLSI Symposium 2008).", "limits": "There is no silicon channel, gate metal or fixed charge, and the layer was put at the interface by hand. The potentials have no explicit long-range electrostatics. PET-MAD's energies favour large dipoles more than r²SCAN's do, so it probably exaggerates differences between layers. The slab's free faces can set its gap. The melt's height is fixed by an assumed volume for each oxide, which the added thickness mostly repeats.", "note": "This is one small glass. Its step scatters from glass to glass by 0.6 to 1.2 V, depending on the layer, so only the mean of many is a prediction. A state's shares are of its weight inside VASP's PAW spheres, and another division would give other shares.", "zero_of_the_shifts": "The blank only adds HfO₂ to HfO₂, which should shift nothing, yet its vacuum step lies 0.41 ± 0.05 V from that of the stack with no layer, for an unknown cause. So the zero of these shifts is unsure by about that much, and those from the blank were mostly more negative than the measured ones.", "threshold_shift_of_all_cells_V": {"mean": -0.717, "standard_error": 0.077, "cells": 127, "mean_from_the_stack_with_no_layer": -0.307}, "r2SCAN": {"vacuum_step_hafnia_less_silica_eV": 0.53, "slab_gap_eV": 3.52, "highest_filled_state_shares": {"Si": 0.0, "O": 0.95, "Hf": 0.05, "La": 0.0, "Gd": 0.0}, "lowest_empty_state_shares": {"Si": 0.0, "O": 0.18, "Hf": 0.13, "La": 0.3, "Gd": 0.39}, "threshold_shift_V": -1.576, "largest_force_left_eV_per_angstrom": 0.465, "dopants": {"Gd": {"effective_coordination_number": 5.11, "oxygen_bond_angstrom": 2.277, "share_of_its_oxygens_on_Si": 0.41, "share_of_its_oxygens_on_Hf": 0.44}, "La": {"effective_coordination_number": 4.94, "oxygen_bond_angstrom": 2.406, "share_of_its_oxygens_on_Si": 0.56, "share_of_its_oxygens_on_Hf": 0.28}}, "Si_O_Si_bridges": 40, "oxygens_on_one_Si": 16, "O_O_bonds": 0}, "structure_from_the_learned_potentials": {"cell_angstrom": [10.5, 10.5, 31.0], "elements": "Si O O Si Si Si Si O O Si Si O Si O O O O O O Si O O Si O O O O Si O Si O Si O O O O O O Si O O O Si O Si O Si Si O Si O Si Si O O Si O O O O O O O Si O Si O O O O O O O O O Hf Hf Hf O O O Hf O Hf O Hf O Hf Hf Hf O O O Hf O O Hf Hf O O Hf Hf O O O Hf O O Hf O O Hf O O O O O Hf Hf O O Hf O O Hf O O Hf Hf O O O O O O O O O O O Hf O O O O O O La O O O Gd La La O O O O Gd O Gd La La Gd Gd Gd O O O O O O O La", "tags": "000110000011010101110110011001011111011101001111100011011110010010101010121212222212222122112112112121211122111211212122112212222111211211211122111111111111111111111111111111", "positions_angstrom": [[0.76, 0.581, 5.951], [4.452, 4.374, 8.117], [8.65, 3.185, 6.84], [2.321, 3.385, 11.85], [10.207, 4.458, 10.546], [4.683, 7.5, 6.65], [5.706, 1.906, 6.043], [0.191, 9.733, 6.657], [2.17, 0.05, 5.298], [8.631, 1.666, 6.251], [6.23, 7.094, 10.654], [2.576, 5.767, 9.126], [9.533, 9.768, 7.8], [4.841, 5.576, 13.693], [4.379, 6.017, 6.037], [0.87, 3.435, 11.055], [1.183, 1.844, 6.876], [1.571, 0.012, 10.819], [7.772, 2.308, 10.651], [5.536, 9.593, 12.302], [5.341, 3.475, 5.779], [5.813, 10.257, 9.295], [7.899, 3.096, 12.028], [3.704, 10.429, 7.553], [3.813, 7.754, 8.006], [9.439, 0.083, 11.788], [9.006, 4.344, 11.66], [9.352, 4.511, 7.444], [2.787, 3.875, 6.14], [6.279, 5.2, 13.163], [4.206, 8.718, 5.66], [0.376, 1.159, 16.49], [9.92, 10.01, 9.36], [8.519, 2.352, 13.339], [9.237, 8.543, 14.156], [4.253, 10.17, 15.694], [7.197, 1.58, 5.5], [4.705, 6.76, 10.285], [3.23, 4.298, 9.214], [6.772, 6.216, 11.885], [8.646, 0.603, 7.493], [3.442, 3.954, 10.777], [1.56, 3.396, 7.087], [2.054, 3.38, 8.633], [3.407, 7.108, 9.394], [2.29, 3.974, 13.323], [1.256, 7.238, 11.227], [3.058, 0.613, 11.069], [2.317, 7.948, 10.221], [7.62, 7.162, 7.799], [9.89, 1.242, 5.258], [4.726, 0.668, 8.583], [5.521, 9.249, 15.3], [2.784, 1.817, 12.138], [8.622, 8.436, 7.796], [0.074, 9.933, 10.885], [7.194, 6.91, 9.357], [3.726, 1.257, 9.744], [6.456, 3.735, 12.45], [9.582, 4.357, 9.04], [0.354, 4.46, 6.808], [0.076, 8.366, 11.32], [4.675, 0.869, 5.323], [4.265, 4.461, 6.492], [6.343, 8.611, 11.231], [3.661, 10.243, 5.928], [0.294, 5.979, 10.753], [8.454, 5.859, 7.215], [1.851, 6.929, 12.648], [5.608, 1.663, 7.66], [5.383, 8.823, 13.699], [6.298, 7.531, 6.912], [2.048, 6.756, 20.04], [6.525, 1.578, 25.74], [7.378, 6.665, 19.848], [5.087, 1.577, 24.214], [6.053, 1.582, 20.385], [10.343, 5.072, 24.21], [6.199, 10.326, 23.927], [8.97, 5.071, 25.678], [3.674, 6.832, 23.735], [10.337, 1.576, 24.211], [2.331, 5.086, 22.007], [5.085, 8.578, 24.22], [3.672, 10.33, 23.732], [7.672, 10.325, 25.312], [8.932, 3.316, 23.727], [3.414, 6.881, 21.626], [7.675, 6.824, 25.313], [7.676, 3.321, 25.31], [9.534, 0.535, 15.772], [9.986, 6.574, 19.985], [3.714, 8.582, 25.692], [0.944, 5.103, 20.567], [7.529, 5.104, 21.847], [8.925, 6.826, 23.728], [3.363, 10.305, 21.567], [8.742, 10.343, 21.621], [1.273, 8.577, 25.739], [10.086, 5.079, 22.126], [2.422, 6.826, 25.317], [8.683, 3.353, 21.615], [6.208, 3.325, 23.919], [4.822, 10.316, 20.156], [9.928, 3.685, 19.958], [3.398, 3.284, 21.569], [0.959, 3.324, 23.919], [6.531, 5.072, 25.74], [6.625, 7.06, 17.512], [2.255, 7.359, 15.896], [4.799, 8.583, 22.095], [2.424, 3.324, 25.313], [4.816, 1.614, 22.054], [2.039, 3.495, 20.0], [0.952, 6.826, 23.926], [4.832, 6.938, 20.124], [0.95, 10.327, 23.926], [8.708, 6.812, 21.585], [2.42, 10.328, 25.316], [8.966, 8.576, 25.683], [2.333, 1.538, 21.681], [6.087, 8.648, 20.421], [3.715, 1.577, 25.689], [3.681, 3.323, 23.731], [5.991, 5.128, 20.418], [6.2, 6.827, 23.929], [1.279, 5.074, 25.74], [10.336, 8.577, 24.212], [5.092, 5.074, 24.216], [10.073, 8.498, 22.002], [2.126, 10.127, 19.789], [10.029, 1.608, 21.959], [8.922, 10.327, 23.726], [4.805, 5.089, 22.047], [2.257, 8.579, 21.777], [6.526, 8.576, 25.742], [0.775, 8.449, 18.127], [7.53, 1.683, 21.794], [1.273, 1.58, 25.741], [4.814, 3.336, 20.023], [0.806, 8.538, 20.184], [6.283, 1.42, 18.304], [3.719, 5.075, 25.684], [8.966, 1.571, 25.685], [6.937, 10.013, 15.544], [6.62, 0.274, 12.407], [5.428, 7.81, 16.086], [10.456, 7.732, 16.102], [8.007, 3.588, 16.931], [6.025, 5.28, 18.196], [7.567, 5.366, 14.145], [8.429, 0.071, 13.925], [2.942, 9.009, 17.436], [3.043, 1.729, 14.908], [6.509, 8.787, 18.382], [1.665, 0.172, 16.342], [10.372, 1.448, 17.988], [7.558, 8.519, 21.785], [5.812, 3.264, 17.387], [0.827, 2.495, 15.655], [8.6, 4.872, 18.606], [8.069, 0.134, 17.87], [9.331, 3.774, 15.09], [2.786, 5.933, 14.288], [0.798, 1.564, 20.034], [7.598, 0.288, 10.348], [10.431, 5.784, 14.684], [4.053, 10.05, 11.787], [7.335, 10.404, 20.147], [7.327, 3.51, 19.909], [9.917, 10.143, 20.012], [8.485, 6.637, 17.109], [4.27, 3.055, 15.953], [9.164, 6.716, 12.984]]}, "structure_after_r2SCAN": {"cell_angstrom": [10.5, 10.5, 31.0], "elements": "Si O O Si Si Si Si O O Si Si O Si O O O O O O Si O O Si O O O O Si O Si O Si O O O O O O Si O O O Si O Si O Si Si O Si O Si Si O O Si O O O O O O O Si O Si O O O O O O O O O Hf Hf Hf O O O Hf O Hf O Hf O Hf Hf Hf O O O Hf O O Hf Hf O O Hf Hf O O O Hf O O Hf O O Hf O O O O O Hf Hf O O Hf O O Hf O O Hf Hf O O O O O O O O O O O Hf O O O O O O La O O O Gd La La O O O O Gd O Gd La La Gd Gd Gd O O O O O O O La", "tags": "000110000011010101110110011001011111011101001111100011011110010010101010121212222212222122112112112121211122111211212122112212222111211211211122111111111111111111111111111111", "positions_angstrom": [[0.76, 0.581, 5.951], [4.452, 4.374, 8.117], [8.65, 3.185, 6.84], [2.298, 3.552, 11.808], [10.142, 4.655, 10.544], [4.683, 7.5, 6.65], [5.706, 1.906, 6.043], [0.191, 9.733, 6.657], [2.17, 0.05, 5.298], [8.631, 1.666, 6.251], [6.194, 7.3, 10.641], [2.576, 5.8, 9.135], [9.533, 9.768, 7.8], [4.764, 5.969, 13.602], [4.379, 6.017, 6.037], [0.851, 3.687, 11.043], [1.183, 1.844, 6.876], [1.58, 0.158, 10.747], [7.63, 2.599, 10.597], [5.558, 9.859, 12.264], [5.341, 3.475, 5.779], [5.824, 10.264, 9.266], [7.775, 3.383, 11.984], [3.704, 10.429, 7.553], [3.813, 7.754, 8.006], [9.453, 0.341, 11.669], [8.915, 4.592, 11.622], [9.352, 4.511, 7.444], [2.787, 3.875, 6.14], [6.186, 5.498, 13.118], [4.206, 8.718, 5.66], [0.301, 1.71, 16.39], [9.977, 10.018, 9.326], [8.415, 2.678, 13.302], [9.158, 8.9, 14.054], [4.176, 10.84, 15.566], [7.197, 1.58, 5.5], [4.66, 6.95, 10.325], [3.226, 4.328, 9.203], [6.766, 6.404, 11.832], [8.646, 0.603, 7.493], [3.473, 4.02, 10.757], [1.56, 3.396, 7.087], [2.054, 3.38, 8.633], [3.357, 7.178, 9.41], [2.311, 4.169, 13.26], [1.23, 7.347, 11.247], [3.042, 0.767, 11.049], [2.224, 8.034, 10.147], [7.62, 7.162, 7.799], [9.89, 1.242, 5.258], [4.726, 0.668, 8.583], [5.447, 9.89, 15.294], [2.718, 1.97, 12.107], [8.622, 8.436, 7.796], [0.094, 10.075, 10.868], [7.143, 7.032, 9.346], [3.749, 1.348, 9.707], [6.331, 4.002, 12.452], [9.582, 4.357, 9.04], [0.354, 4.46, 6.808], [0.132, 8.558, 11.442], [4.675, 0.869, 5.323], [4.265, 4.461, 6.492], [6.346, 8.785, 11.282], [3.661, 10.243, 5.928], [0.171, 6.2, 10.677], [8.454, 5.859, 7.215], [1.873, 6.923, 12.608], [5.608, 1.663, 7.66], [5.438, 9.275, 13.753], [6.298, 7.531, 6.912], [1.982, 7.808, 19.906], [6.326, 2.658, 25.628], [7.295, 7.587, 19.68], [4.888, 2.656, 24.102], [5.893, 2.663, 20.336], [10.143, 6.152, 24.098], [6.0, 11.405, 23.815], [8.771, 6.151, 25.566], [3.474, 7.912, 23.623], [10.138, 2.656, 24.099], [2.171, 6.169, 21.893], [4.885, 9.658, 24.108], [3.472, 11.41, 23.62], [7.473, 11.405, 25.2], [8.732, 4.396, 23.615], [3.286, 7.944, 21.508], [7.476, 7.904, 25.2], [7.476, 4.401, 25.198], [9.575, 0.773, 15.808], [9.908, 7.699, 19.96], [3.514, 9.662, 25.58], [0.804, 6.184, 20.464], [7.388, 6.156, 21.725], [8.726, 7.906, 23.615], [3.159, 11.346, 21.479], [8.599, 11.401, 21.515], [1.074, 9.657, 25.627], [9.927, 6.13, 22.013], [2.223, 7.906, 25.204], [8.538, 4.377, 21.548], [6.009, 4.405, 23.807], [4.658, 11.397, 20.123], [9.792, 4.697, 19.88], [3.231, 4.363, 21.454], [0.759, 4.404, 23.807], [6.332, 6.152, 25.628], [6.616, 7.995, 17.673], [2.147, 7.892, 15.864], [4.613, 9.645, 21.993], [2.225, 4.404, 25.201], [4.642, 2.738, 21.963], [1.901, 4.592, 19.87], [0.752, 7.906, 23.814], [4.767, 8.024, 19.984], [0.75, 11.407, 23.814], [8.571, 7.854, 21.476], [2.221, 11.407, 25.204], [8.766, 9.656, 25.57], [2.181, 2.611, 21.542], [5.902, 9.802, 20.344], [3.516, 2.657, 25.576], [3.481, 4.403, 23.619], [5.868, 6.161, 20.332], [6.001, 7.907, 23.816], [1.079, 6.154, 25.627], [10.137, 9.657, 24.1], [4.892, 6.154, 24.103], [9.907, 9.587, 21.912], [1.968, 11.13, 19.703], [9.88, 2.657, 21.842], [8.722, 11.407, 23.613], [4.645, 6.163, 21.918], [2.08, 9.603, 21.682], [6.326, 9.655, 25.63], [0.694, 9.32, 18.022], [7.38, 2.724, 21.754], [1.074, 2.66, 25.629], [4.642, 4.41, 19.88], [0.64, 9.567, 20.086], [5.945, 2.426, 18.262], [3.52, 6.155, 25.572], [8.766, 2.651, 25.573], [6.848, 10.698, 15.506], [6.61, 0.574, 12.243], [5.302, 8.568, 16.246], [10.365, 8.344, 16.067], [7.684, 4.131, 16.881], [5.939, 6.171, 18.142], [7.452, 5.657, 14.12], [8.421, 0.438, 13.884], [2.88, 9.554, 17.416], [2.943, 2.36, 14.901], [6.457, 9.817, 18.358], [1.741, 0.947, 16.484], [10.21, 2.383, 17.744], [7.412, 9.562, 21.603], [5.323, 4.247, 17.352], [0.626, 2.886, 15.28], [8.388, 5.564, 18.421], [7.816, 1.194, 17.78], [9.125, 4.184, 15.097], [2.76, 6.097, 14.521], [0.65, 2.602, 19.887], [7.634, 0.557, 10.239], [10.276, 6.171, 14.737], [4.044, 10.205, 11.743], [7.165, 11.526, 20.072], [7.16, 4.457, 19.906], [9.746, 11.163, 19.886], [8.358, 7.424, 17.05], [3.657, 4.291, 15.876], [9.097, 7.014, 12.989]]}, "run_times": ["melt and quench of 2 cells with the learned potential PET-MAD, 64 runs (174 atoms): 2,532 to 4,941 s each on 4 vCPUs (AMD EPYC, Intel Xeon).", "r²SCAN relaxation in VASP, 127 runs (174 atoms): 2,236 to 8,205 s each on 16 vCPUs (AMD EPYC, Intel Xeon).", "HSE06 single point in VASP, 4 runs (174 atoms): 1,864 to 2,504 s each on 16 vCPUs (AMD EPYC, Intel Xeon)."]}